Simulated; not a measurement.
{"material": "amorphous SiO₂/largely crystalline HfO₂ with an oxide layer of Ta, at 10.9×10¹⁴ cations/cm²", "family": "thinner and thicker dipole layers between amorphous silica and largely crystalline hafnia", "design": {"dopant": "Ta", "codopant": null, "share": 50, "cations": 12}, "added_cations_1e14_per_cm2": {"Ta": 10.88}, "method": "Learned potentials made this structure. NEP89 quenched the two films, and PET-MAD relaxed them, and then, with every mass set to 25 u, melted the middle of the stack at 5000 K, held it at 3200 K for 4.5 ps, cooled it to 1400 K in 9 ps and then to 100 K, and relaxed it. r²SCAN at 500 eV (PAW, Γ point, dipole correction) then relaxed it for up to 12 steps, towards 0.12 eV/Å. Atoms tagged 0 stayed where the potentials put them, and those tagged 2 moved as one body. The undoped stacks' and crystalline oxides' values were calculated beforehand in the DFT code, with the same PAW files. A threshold shift is the vacuum step of a blank, which is the same stack with a layer of HfO₂, less this stack's. The blank's layer has as many cations as this one. What HSE06 adds to the blank is taken from a blank with eight. No cell was tested for whether bonds still join the silica to the hafnia.", "check_against_measurements": "At this dose the method failed its check. With La, Al and Y, mean shifts from the blank were 0.37 V off, where predicting no shift gives 0.29, though the three came out in the measured order. From the stack with no layer, which wasn't the check's zero, they were 0.20 V off. The measured values were interpolated or scaled from other doses, and the other elements and quantities are unchecked at this one. Measured with Ta alone, in other stacks: about +0.1 V from a cap of unknown dose (Sato et al., VLSI Symposium 2008).", "limits": "There is no silicon channel, gate metal or fixed charge, and the layer was put at the interface by hand. The potentials have no explicit long-range electrostatics. PET-MAD's energies favour large dipoles more than r²SCAN's do, so it probably exaggerates differences between layers. The slab's free faces can set its gap. The melt's height is fixed by an assumed volume for each oxide, which the added thickness mostly repeats.", "note": "This is one small glass. Its step scatters from glass to glass by 0.6 to 1.2 V, depending on the layer, so only the mean of many is a prediction. A state's shares are as the DFT code divides it among the atoms, and another division would give other shares.", "zero_of_the_shifts": "The blank only adds HfO₂ to HfO₂, which should shift nothing, yet its vacuum step lies 0.41 ± 0.05 V from that of the stack with no layer, for an unknown cause. So the zero of these shifts is unsure by about that much, and those from the blank were mostly more negative than the measured ones. This layer's mean shift is negative from the blank and positive from the stack with no layer, so the calculation doesn't show which way it moves a threshold.", "threshold_shift_of_all_cells_V": {"mean": -0.365, "standard_error": 0.061, "cells": 128, "mean_from_the_stack_with_no_layer": 0.045}, "r2SCAN": {"vacuum_step_hafnia_less_silica_eV": -1.928, "slab_gap_eV": 3.918, "highest_filled_state_shares": {"Si": 0.02, "O": 0.96, "Hf": 0.01, "Ta": 0.02}, "lowest_empty_state_shares": {"Si": 0.01, "O": 0.34, "Hf": 0.07, "Ta": 0.58}, "threshold_shift_V": 0.304, "largest_force_left_eV_per_angstrom": 0.099, "dopants": {"Ta": {"effective_coordination_number": 5.24, "oxygen_bond_angstrom": 1.948, "share_of_its_oxygens_on_Si": 0.31, "share_of_its_oxygens_on_Hf": 0.45}}, "Si_O_Si_bridges": 39, "oxygens_on_one_Si": 18, "O_O_bonds": 0}, "structure_from_the_learned_potentials": {"cell_angstrom": [10.5, 10.5, 31.0], "elements": "Si Si O O O O Si Si O Si Si Si O O Si O O O O O Si Si Si O Si Si O O Si Si O Si O O O O O Si Si O O O O O O O O O O O Si O Si O O O Si O O O Si O O O O O O O O Si Si O O O O O Hf Hf Hf O O O Hf O O O O O Hf O Hf O Hf O O O O Hf O O Hf O Hf Hf Hf O O Hf Hf O Hf O O O O O Hf O O O O O Hf Hf Hf O Hf O Hf O O O O O O Hf O O O O O Hf O Hf O Ta O Ta Ta O O O Ta O O O Ta O O Ta Ta O O O O Ta O O O O O O O O Ta O O Ta O O Ta Ta O O O O", "tags": "111011101000100000101010100111110001000011100110010010100101111001100101112111111212122221212121122212221112112222121112212121122211112222221121111111111111111111111111111111111111111111", "positions_angstrom": [[2.662, 0.006, 12.482], [8.053, 1.147, 9.034], [1.998, 5.716, 9.415], [2.651, 1.291, 7.06], [0.939, 0.215, 16.354], [8.042, 9.604, 12.217], [4.819, 10.383, 14.428], [8.625, 1.405, 5.951], [8.804, 6.995, 12.06], [2.862, 2.906, 6.991], [1.826, 6.92, 8.343], [10.411, 3.842, 5.901], [3.649, 6.316, 12.385], [6.499, 3.457, 7.224], [7.624, 4.631, 7.268], [4.256, 3.054, 6.069], [7.015, 5.874, 6.444], [8.949, 10.359, 5.528], [6.311, 7.486, 12.206], [7.37, 8.236, 5.402], [9.826, 2.204, 11.215], [3.783, 0.12, 7.098], [3.198, 4.636, 9.679], [3.461, 9.398, 6.066], [7.702, 8.126, 11.652], [7.291, 8.768, 8.609], [8.755, 1.414, 7.594], [8.177, 4.652, 13.454], [1.803, 4.9, 14.709], [7.638, 3.88, 10.073], [9.039, 3.592, 10.847], [4.192, 5.913, 16.234], [2.096, 7.242, 5.197], [6.136, 8.044, 7.718], [7.091, 1.838, 5.464], [1.217, 4.38, 16.15], [9.135, 4.276, 6.814], [0.604, 6.722, 5.685], [6.324, 7.329, 6.255], [3.176, 3.6, 8.449], [2.872, 1.591, 12.428], [0.839, 2.752, 11.34], [7.147, 2.416, 9.527], [7.843, 4.937, 8.832], [9.776, 2.42, 5.319], [7.541, 8.062, 10.024], [1.694, 8.334, 9.135], [1.421, 3.504, 6.484], [3.222, 7.095, 7.52], [0.485, 5.469, 13.914], [3.409, 7.758, 6.042], [8.639, 8.682, 7.649], [6.987, 3.776, 12.786], [4.869, 7.239, 5.533], [9.596, 1.456, 12.619], [10.0, 7.893, 5.42], [8.78, 8.806, 6.001], [2.399, 10.028, 10.963], [7.026, 10.352, 8.856], [6.662, 4.439, 11.293], [2.213, 3.028, 12.156], [5.653, 3.866, 13.776], [3.075, 3.854, 11.082], [5.224, 0.85, 6.873], [3.758, 9.966, 8.559], [2.265, 3.745, 13.638], [4.601, 5.445, 9.78], [0.204, 5.249, 5.064], [0.657, 6.54, 7.302], [2.976, 9.162, 9.729], [5.748, 2.313, 6.352], [9.33, 1.117, 10.07], [1.539, 6.081, 18.579], [6.548, 9.404, 18.433], [7.843, 2.466, 25.931], [5.849, 7.529, 20.296], [9.767, 7.723, 21.846], [4.57, 4.248, 21.847], [4.618, 7.714, 21.838], [3.504, 9.415, 22.094], [5.677, 0.8, 20.269], [2.593, 5.971, 25.924], [1.971, 9.428, 20.626], [10.284, 2.469, 25.873], [0.47, 0.553, 20.192], [7.845, 5.965, 25.926], [2.586, 9.47, 25.928], [10.238, 7.722, 23.917], [8.989, 7.718, 25.503], [1.582, 9.37, 18.586], [6.402, 9.466, 24.403], [7.083, 5.966, 18.567], [8.99, 0.715, 25.505], [0.527, 7.654, 20.257], [7.516, 4.213, 24.114], [9.648, 9.245, 18.271], [8.736, 9.421, 22.011], [3.736, 0.718, 25.504], [4.988, 0.716, 23.919], [7.518, 0.714, 24.117], [2.05, 2.508, 20.344], [4.989, 7.716, 23.916], [3.736, 7.719, 25.5], [3.739, 4.218, 25.505], [9.765, 0.678, 21.81], [6.046, 9.474, 22.14], [0.848, 2.509, 22.079], [1.153, 5.971, 24.397], [7.197, 9.385, 20.38], [8.736, 5.94, 22.049], [6.403, 5.965, 24.402], [7.517, 7.718, 24.115], [4.988, 4.217, 23.92], [10.24, 0.718, 23.918], [0.766, 9.439, 22.261], [10.285, 5.97, 25.87], [0.369, 4.448, 17.923], [3.492, 5.992, 22.075], [9.62, 6.226, 17.76], [2.266, 7.722, 24.109], [2.268, 0.721, 24.112], [3.85, 6.962, 17.414], [6.402, 2.464, 24.404], [7.256, 2.543, 20.665], [1.15, 9.471, 24.398], [8.802, 2.498, 22.074], [4.493, 0.714, 21.904], [10.281, 9.471, 25.873], [1.153, 2.47, 24.4], [2.591, 2.47, 25.929], [8.302, 7.617, 20.323], [3.793, 2.455, 18.79], [0.862, 5.939, 22.173], [6.116, 6.003, 22.273], [5.027, 9.466, 25.871], [8.99, 4.215, 25.501], [5.033, 2.466, 25.877], [5.035, 5.97, 25.876], [7.838, 9.467, 25.936], [2.267, 4.22, 24.114], [0.56, 4.352, 20.11], [9.892, 4.2, 21.784], [10.239, 4.216, 23.915], [4.995, 8.629, 17.431], [6.043, 2.442, 22.291], [7.607, 5.561, 16.858], [5.926, 4.327, 20.411], [4.84, 6.726, 11.213], [0.293, 7.77, 18.085], [9.246, 10.25, 14.747], [8.213, 0.713, 20.414], [3.988, 9.861, 13.139], [2.011, 6.011, 20.56], [8.376, 4.279, 20.313], [7.169, 2.187, 12.6], [0.964, 2.371, 18.431], [7.225, 5.949, 20.596], [1.461, 10.073, 13.502], [4.146, 4.211, 16.33], [5.062, 1.25, 18.47], [7.855, 2.289, 16.92], [9.15, 1.163, 17.615], [6.359, 0.014, 14.051], [10.2, 7.939, 13.994], [4.05, 10.216, 18.091], [5.166, 2.997, 15.366], [4.137, 8.217, 10.333], [0.798, 8.09, 16.327], [7.959, 1.887, 15.119], [3.015, 5.966, 15.077], [2.953, 0.676, 20.467], [5.855, 1.612, 16.657], [4.74, 9.322, 15.636], [3.012, 4.386, 20.326], [9.304, 6.254, 13.741], [5.826, 6.28, 16.12], [3.526, 2.529, 21.949], [0.382, 9.43, 14.898], [3.05, 7.647, 20.338], [8.919, 3.928, 17.246], [8.058, 0.641, 13.464], [0.36, 0.439, 18.107], [4.268, 1.43, 14.768], [8.426, 6.512, 15.413], [6.86, 2.334, 18.656], [6.738, 3.922, 16.269]]}, "structure_after_r2SCAN": {"cell_angstrom": [10.5, 10.5, 31.0], "elements": "Si Si O O O O Si Si O Si Si Si O O Si O O O O O Si Si Si O Si Si O O Si Si O Si O O O O O Si Si O O O O O O O O O O O Si O Si O O O Si O O O Si O O O O O O O O Si Si O O O O O Hf Hf Hf O O O Hf O O O O O Hf O Hf O Hf O O O O Hf O O Hf O Hf Hf Hf O O Hf Hf O Hf O O O O O Hf O O O O O Hf Hf Hf O Hf O Hf O O O O O O Hf O O O O O Hf O Hf O Ta O Ta Ta O O O Ta O O O Ta O O Ta Ta O O O O Ta O O O O O O O O Ta O O Ta O O Ta Ta O O O O", "tags": "111011101000100000101010100111110001000011100110010010100101111001100101112111111212122221212121122212221112112222121112212121122211112222221121111111111111111111111111111111111111111111", "positions_angstrom": [[2.588, -0.064, 12.398], [8.047, 1.135, 9.02], [1.994, 5.724, 9.423], [2.651, 1.291, 7.06], [0.797, 0.052, 16.243], [8.075, 9.497, 12.132], [4.738, 10.184, 14.284], [8.625, 1.405, 5.951], [8.702, 6.823, 11.958], [2.862, 2.906, 6.991], [1.826, 6.92, 8.343], [10.411, 3.842, 5.901], [3.605, 6.28, 12.373], [6.499, 3.457, 7.224], [7.624, 4.631, 7.268], [4.256, 3.054, 6.069], [7.015, 5.874, 6.444], [8.949, 10.359, 5.528], [6.258, 7.486, 12.213], [7.37, 8.236, 5.402], [9.795, 2.147, 11.202], [3.783, 0.12, 7.098], [3.184, 4.631, 9.679], [3.461, 9.398, 6.066], [7.66, 8.03, 11.605], [7.291, 8.768, 8.609], [8.755, 1.414, 7.594], [8.061, 4.482, 13.427], [1.655, 4.738, 14.617], [7.637, 3.858, 10.048], [9.032, 3.549, 10.83], [4.025, 5.718, 16.113], [2.096, 7.242, 5.197], [6.136, 8.044, 7.718], [7.091, 1.838, 5.464], [1.034, 4.204, 16.033], [9.135, 4.276, 6.814], [0.604, 6.722, 5.685], [6.324, 7.329, 6.255], [3.176, 3.6, 8.449], [2.895, 1.506, 12.338], [0.825, 2.633, 11.292], [7.144, 2.405, 9.492], [7.843, 4.937, 8.832], [9.776, 2.42, 5.319], [7.479, 7.998, 9.991], [1.645, 8.349, 9.077], [1.421, 3.504, 6.484], [3.222, 7.095, 7.52], [0.363, 5.291, 13.784], [3.409, 7.758, 6.042], [8.639, 8.682, 7.649], [6.883, 3.633, 12.707], [4.869, 7.239, 5.533], [9.538, 1.424, 12.618], [10.0, 7.893, 5.42], [8.78, 8.806, 6.001], [2.278, 10.022, 10.877], [7.026, 10.352, 8.856], [6.621, 4.367, 11.246], [2.197, 2.927, 12.09], [5.513, 3.671, 13.646], [3.034, 3.826, 11.064], [5.224, 0.85, 6.873], [3.758, 9.966, 8.559], [2.202, 3.584, 13.599], [4.587, 5.438, 9.79], [0.204, 5.249, 5.064], [0.657, 6.54, 7.302], [2.924, 9.16, 9.685], [5.748, 2.313, 6.352], [9.306, 1.064, 10.064], [1.283, 5.886, 18.439], [6.3, 9.274, 18.306], [7.404, 2.255, 25.778], [5.497, 7.34, 20.113], [9.398, 7.515, 21.675], [4.208, 4.029, 21.672], [4.254, 7.5, 21.666], [3.128, 9.2, 21.957], [5.35, 0.555, 20.129], [2.154, 5.76, 25.772], [1.616, 9.207, 20.505], [9.846, 2.258, 25.721], [0.127, 0.322, 20.04], [7.406, 5.754, 25.774], [2.147, 9.259, 25.776], [9.799, 7.511, 23.765], [8.55, 7.507, 25.351], [1.325, 9.151, 18.463], [5.964, 9.255, 24.251], [6.836, 5.759, 18.404], [8.551, 0.504, 25.353], [0.186, 7.433, 20.104], [7.077, 4.002, 23.962], [9.413, 9.03, 18.024], [8.362, 9.216, 21.868], [3.298, 0.506, 25.351], [4.55, 0.505, 23.767], [7.079, 0.503, 23.965], [1.717, 2.29, 20.21], [4.55, 7.504, 23.764], [3.298, 7.508, 25.348], [3.3, 4.007, 25.353], [9.407, 0.478, 21.651], [5.657, 9.252, 22.01], [0.458, 2.295, 21.919], [0.714, 5.76, 24.245], [6.856, 9.2, 20.274], [8.337, 5.735, 21.887], [5.964, 5.754, 24.25], [7.078, 7.506, 23.963], [4.55, 4.005, 23.768], [9.801, 0.506, 23.766], [0.372, 9.225, 22.118], [9.847, 5.759, 25.718], [0.137, 4.254, 17.774], [3.108, 5.768, 21.925], [9.387, 6.03, 17.588], [1.828, 7.51, 23.957], [1.829, 0.509, 23.96], [3.692, 6.731, 17.322], [5.963, 2.252, 24.251], [6.909, 2.346, 20.532], [0.711, 9.26, 24.246], [8.425, 2.3, 21.945], [4.122, 0.499, 21.736], [9.842, 9.26, 25.721], [0.714, 2.258, 24.248], [2.153, 2.259, 25.777], [7.958, 7.428, 20.169], [3.558, 2.177, 18.652], [0.465, 5.734, 22.032], [5.718, 5.808, 22.105], [4.589, 9.255, 25.719], [8.551, 4.004, 25.349], [4.595, 2.255, 25.725], [4.596, 5.759, 25.724], [7.399, 9.256, 25.784], [1.829, 4.008, 23.962], [0.222, 4.17, 19.967], [9.52, 3.995, 21.622], [9.8, 4.004, 23.763], [4.831, 8.4, 17.274], [5.643, 2.238, 22.132], [7.424, 5.39, 16.694], [5.585, 4.127, 20.252], [4.787, 6.729, 11.212], [0.08, 7.574, 17.894], [9.147, 10.101, 14.65], [7.881, 0.517, 20.283], [3.885, 9.684, 13.0], [1.661, 5.792, 20.434], [8.037, 4.066, 20.161], [7.096, 2.056, 12.466], [0.718, 2.171, 18.307], [6.875, 5.749, 20.43], [1.37, 10.024, 13.408], [3.962, 4.025, 16.204], [4.82, 0.986, 18.288], [7.628, 2.105, 16.816], [8.919, 0.966, 17.498], [6.267, -0.142, 13.876], [10.106, 7.793, 13.847], [3.801, 9.964, 17.868], [4.972, 2.81, 15.218], [4.046, 8.196, 10.324], [0.661, 7.902, 16.168], [7.788, 1.708, 15.018], [2.837, 5.822, 14.978], [2.604, 0.453, 20.314], [5.663, 1.43, 16.508], [4.677, 9.09, 15.468], [2.678, 4.16, 20.162], [9.188, 6.099, 13.639], [5.648, 6.106, 15.959], [3.147, 2.314, 21.806], [0.28, 9.281, 14.752], [2.704, 7.434, 20.207], [8.705, 3.743, 17.112], [7.982, 0.531, 13.363], [0.121, 0.228, 17.954], [4.123, 1.201, 14.653], [8.258, 6.391, 15.277], [6.608, 2.106, 18.534], [6.538, 3.741, 16.129]]}, "run_times": ["melt and quench of 2 cells with the learned potential PET-MAD, 64 runs (186 atoms): 2,757 to 5,511 s each on 4 vCPUs (AMD EPYC, Intel Xeon).", "r²SCAN relaxation, 128 runs (186 atoms): 140 to 1,916 s each on 16 vCPUs (AMD EPYC, Intel Xeon).", "HSE06 single point, 4 runs (186 atoms): 699 to 1,373 s each on 16 vCPUs (AMD EPYC, Intel Xeon)."]}